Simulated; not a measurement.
{"formula": "NaBa3IrO6", "space_group": "R-3c", "property": "dielectric response", "method": {"name": "PBEsol+U (U = 2.5 eV on Ir) perturbation theory, at 0 K, in its magnetic order and averaged over that order's domains", "program": "dft", "known_error": "In our tests of PBEsol on magnetic insulators, nearly all with a U, the electronic permittivity was typically 17% above the measured one (17 crystals, whose mean errors ran from 5 to 40%), and the static one typically 15% off, mostly too high, and at worst by about 43% (19, many measured at room temperature), but no tested crystal had a moment on a 4d or 5d metal."}, "notes": ["The indices and the reflectance, at normal incidence, hold well below the gap and above the vibrations, and the polarisability is by Clausius and Mossotti's relation. A single permittivity is a mean over directions, and the single index and the reflectance follow from the mean electronic permittivity. The principal indices are listed lowest first, and the birefringence is their spread.", "Tensors have x along a and y in the plane of a and b, and a Born tensor is that of the atom at its site's listed position, with a row for each direction of the field.", "The listed frequencies are harmonic, at Γ and transverse, with each degenerate set given once. Stability away from Γ wasn't calculated.", "The values leave out spin–orbit coupling.", "The remaining notes are on the crystal's structure and ground state.", "The magnetic orders were compared without spin–orbit coupling, which is strong on Ir, and can change which is lowest.", "r²SCAN can choose the wrong magnetic order, or give one to a crystal that really has none."], "caution": "Some of these results are doubtful; see the notes after them.", "structure": {"cell": {"a": 10.143, "c": 11.9}, "sites": [["Na", "6a", 0, 0, 0.25], ["Ba", "18e", 0.3562, 0, 0.25], ["Ir", "6b", 0, 0, 0], ["O", "36f", 0.0169, 0.167, 0.4008]], "relaxed_in": "r²SCAN", "starting_structure": "a measured one from the Crystallography Open Database"}, "values": {"static_permittivity": 17.4, "electronic_permittivity": 6.94, "ionic_permittivity": 10.5, "refractive_index": 2.63, "principal_refractive_indices": [2.59, 2.59, 2.72], "birefringence": 0.13, "reflectance_below_the_gap": 0.202, "electronic_polarisability_Å3_per_formula_unit": 27.3, "static_permittivity_tensor": [[18.1, 0, 0], [0, 18.1, 0], [0, 0, 16.0]], "electronic_permittivity_tensor": [[6.71, 0, 0], [0, 6.71, 0], [0, 0, 7.4]], "born_charges_e": [{"site": "Na", "mean": 0.98, "tensor": [[0.7, 0, 0], [0, 0.7, 0], [0, 0, 1.54]]}, {"site": "Ba", "mean": 2.94, "tensor": [[2.92, 0, 0], [0, 3.28, 0.7], [0, 0.63, 2.62]]}, {"site": "Ir", "mean": 4.35, "tensor": [[4.47, -0.06, 0], [0.06, 4.47, 0], [0, 0, 4.12]]}, {"site": "O", "mean": -2.36, "tensor": [[-2.05, 0.51, -0.5], [0.5, -2.77, 1.02], [-0.44, 0.89, -2.25]]}], "infrared_active_frequencies_cm-1": [82, 87, 109, 120, 134, 155, 189, 261, 265, 317, 319, 332, 364, 367, 471, 479, 515], "permittivity_that_each_adds": [0.05, 0.21, 0.35, 1.23, 2.55, 2.02, 0.01, 0.35, 0.01, 0.03, 0.63, 0.19, 0.45, 0.58, 0.58, 0.64, 0.6], "other_optical_frequencies_cm-1": [86, 91, 92, 106, 107, 125, 134, 139, 177, 181, 199, 218, 232, 246, 289, 307, 334, 343, 373, 408, 499, 515, 527, 577, 619], "highest_polar_longitudinal_frequency_cm-1": 579}, "ground_state": {"method": "r²SCAN", "program": "dft", "energy_above_hull_meV_per_atom": 0, "magnetic_order": "antiferromagnetic"}, "notes_on_the_results": {"notes": ["In r²SCAN the gap is under 0.3 eV, so the crystal was relaxed again in PBEsol+U, with a U of 2.5 eV on Ir. These results are for that crystal, and the structure that is given is the one from which it began. The new cell is 2.4% smaller, and its gap on the k-mesh is 0.38 eV.", "The k-mesh may be coarse for the vibrations. It wasn't refined further, since a small error in their forces would change the static permittivity by under 4%.", "The least direct gap is only 0.40 eV in PBEsol+U, whose gaps are usually too narrow, so the electronic permittivity and the figures that grow with it may be too large. In our tests r²SCAN's ε∞ was 7% above measurement in GaAs, but 29% in Cu₂O, whose band edge has d states.", "Of the 10.5 that the ions add to the mean permittivity, 2.55 comes from the vibration at 134 cm⁻¹ (kinetic energy 56% Ir, 26% Ba and 17% O), 2.02 from that at 155 cm⁻¹ (63% Ba, 22% Ir and 13% O) and 1.23 from that at 120 cm⁻¹ (58% Ba and 29% Ir). The lowest vibration that adds 0.1 or more is at 87 cm⁻¹ (83% Ba and 13% Ir), and adds 0.21. The polar vibrations' mean frequency, weighted by what each adds and taken over inverse squares, is 162 cm⁻¹.", "The lowest optical vibration's kinetic energy is 97% Ba, and the highest one's 100% O.", "With so narrow a gap the electronic permittivity can be far off.", "The structure's symmetry forbids piezoelectricity.", "A separate calculation in HSE06, on the structure that is given, gave a mean electronic permittivity of 4.40. HSE06 was usually the nearer to measurement in our tests on magnets, so this record's electronic permittivity and indices may be too high by more than its known error says. But with so narrow a gap HSE06's can be far off too.", "The remaining notes are on the crystal's structure and ground state.", "In its magnetic order, a distortion strains the crystal by up to 0.8% and shifts atoms by up to 0.05 Å, which is averaged out in the structure that is given.", "The ground state's band edges weren't searched for again with spin–orbit coupling, so its gap with that may be too wide.", "Without a U, the gap in r²SCAN of a compound with moments on an open d shell can be several times too narrow.", "By the formula's charges, its Ir has four 5d electrons, and in an octahedron spin–orbit coupling usually leaves such an ion with no moment (J = 0). So the real crystal may well have no moments on Ir, and no order of them. In our tests K₂OsBr₆ and Ba₂YIrO₆ kept their moments even with the coupling, though both are really non-magnetic (Warzanowski et al., doi:10.1103/PhysRevB.108.125120, 2023; and Hammerath et al., arXiv:1707.06027, 2017)."]}, "run_times": {"this_property": ["PBEsol+U single point, 8 runs (88 atoms, spin-polarised): from 32 s (8 k-points) to 2.9 min (4×4×4 k-mesh) on 16 vCPUs, summing to 11 min.", "PBEsol+U search for the lowest filling of the orbitals (88 atoms, 2 k-points, spin-polarised, light settings): 8.6 min on 16 vCPUs (Intel Xeon).", "PBEsol+U relaxation (88 atoms, 18 k-points, spin-polarised, 9 steps): 91 s on 16 vCPUs (AMD EPYC).", "PBEsol+U single point with band energies, 3 runs (88 atoms, 36 k-points, spin-polarised): from 3.9 min (bands at 53 k-points) to 5.8 min (bands at 30 k-points) on 16 vCPUs, summing to 14 min.", "PBEsol+U DFPT Γ-point phonons, permittivity and Born charges with their ground state (88 atoms, 36 k-points, further k-points of its own for the field's response, spin-polarised): 17 h on 16 vCPUs (Intel Xeon).", "Together these used 280 vCPU-hours."]}}